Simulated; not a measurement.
{"formula": "Ba3PrRhO6", "space_group": "R-3c", "property": "effective masses", "method": {"name": "r²SCAN without spin–orbit coupling or phonons, as the bare bands' conductivity masses, averaged over each edge's carriers at 300 K", "program": "Our DFT code and BoltzTraP2 26.3.1"}, "notes": ["A carrier's mass is the harmonic mean over directions.", "The distance to the next band is the least at one k-point, among the states within 0.1 eV of the edge.", "Real 4f levels, which are left out, can lie within the gap, and then take the place of a band edge.", "Coordinates of k are in the reciprocal axes of the conventional cell.", "The remaining notes are on the crystal's structure and ground state.", "Pr is calculated as trivalent, with its 4f electrons held in the core, so their moment and levels are left out. Its PAW file is pslibrary's, regenerated with an added f projector that was set by agreement with VASP.", "Pr's filled 4f level can really lie above the anions' bands, and narrow the gap greatly.", "The gap in r²SCAN is usually too narrow, unless a real 4f level lies inside it."], "caution": "Some of these results are doubtful; see the notes after them.", "values": {"electron_mass_mₑ": 2.0, "electron_masses_by_direction_mₑ": {"in the ab plane": 3.4, "along c": 1.1}, "electron_density_of_states_mass_mₑ": 6.8, "effective_density_of_conduction_states_at_300_K_per_cm3": 4.5e+20, "conduction_bottom_at": "near k = (0.43, 0, 0.15)", "distance_to_the_next_conduction_band_eV": 0.05, "hole_mass_mₑ": 5.6, "hole_masses_by_direction_mₑ": {"in the ab plane": 6.7, "along c": 4.2}, "hole_density_of_states_mass_mₑ": 9.5, "effective_density_of_valence_states_at_300_K_per_cm3": 7.3e+20, "valence_top_at": "zone-boundary point k = (0.5, 0.5, 0)", "distance_to_the_next_valence_band_eV": 0.0}, "structure": {"cell": {"a": 10.354, "c": 11.863}, "sites": [["Ba", "18e", 0.3684, 0, 0.25], ["Pr", "6a", 0, 0, 0.25], ["Rh", "6b", 0, 0, 0], ["O", "36f", 0.0192, 0.1728, 0.3923]], "relaxed_in": "r²SCAN", "starting_structure": "a guess, made by putting other elements into another crystal's structure, and relaxing or resizing it with learned potentials"}, "ground_state": {"method": "r²SCAN", "program": "our DFT code", "energy_above_hull_meV_per_atom": 0, "magnetic_order_without_4f_moments": "none"}, "notes_on_the_results": {"notes": ["HSE06 puts the conduction bottom near k = (0.21, 0.21, 0), so the electrons' masses may differ from these.", "HSE06 puts the valence top at Γ, so the holes' masses may differ from these."], "on_the_method": {"known_error": "We have no test on bands as narrow as its holes', whose masses depend strongly on the functional, and whose real carriers often hop as small polarons."}}, "run_times": {"this_property": ["Our DFT code, r²SCAN single point with band energies, 5 runs (22 atoms, 32 k-points): from 15 s (bands at 26 k-points) to 42 s (bands at 260 k-points) on 16 vCPUs (Intel Xeon), summing to 2.8 min.", "Our DFT code, r²SCAN single point with band energies (22 atoms, 32 k-points, bands at 1 k-point): 10 s on 4 vCPUs (Intel Xeon).", "BoltzTraP2, band interpolation and Boltzmann transport (22 atoms, 11 bands, 420 irreducible k-points): 5 s on 4 vCPUs (AMD EPYC).", "Together these used 46 vCPU-minutes."]}}